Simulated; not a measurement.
{"formula": "SrLaAgAu", "space_group": "Amm2", "property": "plasma frequency and Fermi velocity", "method": {"name": "r²SCAN", "program": "The DFT code and BoltzTraP2 26.3.1", "known_error": "In our tests on 28 metals, its plasma frequencies missed the measured ones by 13% in the median and were mostly too high, most of all in the magnets Fe and FeSn, at 1.7 and 2.6 times the measured."}, "notes": ["BoltzTraP2 interpolated the bands from 318 irreducible k-points. The sums over the Fermi surface are at 300 K, without spin–orbit coupling. The plasma frequency is Drude's, unscreened. All electrons are taken to have one mean free path λ, which isn't calculated. Correlations that make electrons heavier are left out."], "values": {"plasma_frequency_eV": 3.7, "rms_fermi_velocity_1e5_m_per_s": 4.56, "resistivity_times_mean_free_path_1e-16_ohm_m2": 17.3, "lowest_plasma_frequency_eV": 2.8, "highest_plasma_frequency_eV": 4.44, "resistivity_times_mean_free_path_along_best_axis_1e-16_ohm_m2": 12.2, "resistivity_times_mean_free_path_along_worst_axis_1e-16_ohm_m2": 28.9}, "structure": {"cell": {"a": 4.824, "b": 4.131, "c": 11.652}, "sites": [["Sr", "2a", 0, 0, 0], ["La", "2b", 0.5, 0, 0.2731], ["Ag", "2b", 0.5, 0, 0.5629], ["Au", "2a", 0, 0, 0.7221]], "relaxed_in": "r²SCAN", "starting_structure": "a calculated one from the Alexandria database"}, "ground_state": {"method": "r²SCAN", "program": "dft", "energy_above_hull_meV_per_atom": 47, "magnetic_order": "none"}, "notes_on_the_results": {"notes": ["The plasma frequency is 4.44 eV along a, 3.67 along b and 2.80 along c, with a root mean square of 3.70. On their own k-mesh, these sums have 0.73 states per eV and atom at the Fermi level.", "The resistivity times λ is 12.2 × 10⁻¹⁶ Ω m² along a, 17.5 along b and 28.9 along c, with a harmonic mean of 17.3."]}, "run_times": {"this_property": ["r²SCAN single point with band energies, 3 runs (4 atoms, 420 k-points): from 14 s (bands at 122 k-points) to 30 s (bands at 320 k-points) on 4 vCPUs (AMD EPYC), summing to 66 s.", "BoltzTraP2, band interpolation and Boltzmann transport, 2 runs (4 atoms, 4 bands): 5 s (122 irreducible k-points) and 5 s (318 irreducible k-points) on 4 vCPUs (AMD EPYC).", "Together these used 5.1 vCPU-minutes."]}}